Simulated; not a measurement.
{"film": "amorphous In–Ga–Zn oxide (In:Ga:Zn = 2:1:2)", "defect": "one H in an oxygen vacancy", "method": "Plane-wave PAW DFT in VASP 6.6.1, with the potentials In_d, Ga_d_GW, Zn, O and H, at 450 eV, in a periodic amorphous cell of about 72 metal atoms, made self-consistent at the one k-point (¼, ¼, ¼). Each run begins with a rough one in PBEsol, which in a charged cell gives a BRMIX warning, as it starts from neutral atoms. Every run is a single point at a structure that r²SCAN relaxed in our DFT code, in a cell that a learned potential had quenched. A defect's structure is a minimum from a search about one site. It needn't be the lowest there, nor its charge the stable one. The cell has one defect for about 100 O, and a uniform background cancels any charge. Its O are matched to the perfect film's by the least movement, which also names any vacant site, and a distance from the defect is from the nearest of that site and its H. r²SCAN and LAK are meta-GGAs, and HSE06 is a screened hybrid. A quadrupole coupling, as NMR sees it, is C_Q = eQV_zz/h, where V_zz is the largest principal value in size of the electric field gradient at the nucleus, with the atoms at rest and no spin. η is that tensor's asymmetry, from 0 to 1, and near 1 the sign of C_Q means little. Q is 2.85783 for ²H, −25.58 for ¹⁷O, 772 for ¹¹⁵In, 107 for ⁷¹Ga and 122 for ⁶⁷Zn, in mb (Pyykkö, Mol. Phys. 116, 1328, 2018), the last good to 8%. The cores are frozen, so their polarisation is left out. The atoms described are any H, any hydroxyl's O, the nearest metal to any H on metal and, where electrons are trapped, the nearby metal or pair of metals whose spheres gain most s electrons in r²SCAN. Beside an H, those must also match the metals that hold the electrons in our DFT code. If that leaves no O or no metal, the most changed one is added, which is that within 4 Å whose 1s level the defect moves most, up or down. In, Ga and Zn count as bonded to O within 2.65, 2.35 and 2.5 Å, and to H within 2.45, 2.2 and 2.25, and H to O within 1.3.", "film's_making": "The film is modelled by 7 cubic, periodic and stoichiometric cells of 161 atoms, with no surface and no hydrogen of their own. A learned potential cooled each from a melt, at 10 K/ps from 1,900 to 700 K, at no pressure. 1 more of this film's cells was dropped for beginning to crystallise. r²SCAN relaxed the cells to zero pressure, though a cube keeps a shear stress of about 1 GPa, and aged them: it put a vacancy (neutral, and +2) or a proton at each O, or a hydride beside each metal atom, relaxed, undid that and relaxed again, and kept any form that was over 0.04 eV lower with no O–O or metal–metal bond. A wider search can still find lower ones. A sputtered or ALD film isn't made so, and its structure may differ.", "known_errors": "Against PySCF's r²SCAN with all electrons in 11 small molecules, the gradients at In, Ga and Zn were on average 10 to 12% too small with the usual potentials, and 2 to 4% with semicore ones, which free the next s and p shells. With either they were about 4% too small at O, and 3% too large at H. In four cells of amorphous InGaZnO₄, semicore potentials raised In's by 10%, Ga's by 9% and Zn's by 4%. No value here is corrected for that. In five defects' cells with the usual potentials, a cutoff of 600 eV or four k-points moved an element's in r²SCAN by under 1% on average. No larger cell was tried, and no second code has repeated a film.", "lab_check": "Against seven measured couplings of Zn, Ga and O in crystalline oxides and hydroxides, r²SCAN's median miss was 20%, which misses our bar of 15%, LAK's 20% and HSE06's 18%. r²SCAN's were 20 to 26% too small at three Ga, 43% at the one Zn, and up to 17% too large at three O. With semicore potentials, which we tried afterwards, its median miss was 18%. We found none at In or H, or in a film.", "series": "Quadrupole couplings: single H atoms in oxygen vacancies in amorphous In–Ga–Zn oxide (In:Ga:Zn = 2:1:2)", "cell": {"name": "cell 7, site 105", "atoms_with_no_defect": "In28 Ga14 Zn28 O91", "side_Å": 12.69, "film's_density_g/cm³": 6.03}, "charge": "−1", "hydrogen_is": "H on metal", "metals_about_the_vacant_site_in_the_perfect_film": "In2Zn", "atoms_within_4_Å_of_the_defect_or_described_below,_by_their_numbers_in_this_cell,_xyz_in_Å": "the vacant site: -0.06 -0.31 3.50; H 160: 0.00 0.00 0.00; In 9: -0.38 -0.80 5.03; Zn 42: -1.19 0.64 2.59; Zn 45: 0.70 -1.72 2.75; In 3: -1.58 -0.25 -0.82; In 0: 1.68 0.85 0.53; O 84: 0.11 -2.05 -1.37; O 151: 0.05 1.80 1.70; O 157: 1.88 -1.31 1.16; Ga 36: 1.06 -0.72 -2.34; O 123: 2.31 0.29 -1.47; O 102: -2.03 1.82 -0.67; O 153: -2.51 -0.15 1.32; O 80: -0.53 0.15 -2.80; Zn 54: -0.52 2.99 -0.09; O 108: 1.56 -0.94 6.02; Ga 39: 1.01 -2.96 0.01; O 105: 1.52 -3.20 3.84; O 145: 1.60 2.94 -0.13; O 138: -0.55 -2.85 5.68; O 137: -1.36 -0.07 -6.03; O 100: -2.94 -2.16 3.54; O 144: -0.07 -3.13 1.56; O 127: -2.50 2.20 2.70; O 139: 3.46 -1.05 3.51; O 154: -3.41 -0.98 -1.29; Zn 69: 3.71 0.85 3.77", "about_this_form": ["A wider search in r²SCAN has since found a lower form at this site and charge.", "Its H is bonded as at charge +1, and metals nearby trap the two further electrons. Except in Ga-rich films with no In, such forms nearly always lie over their site's form at +1 in HSE06, even with the Fermi level at the conduction edge."], "nuclei": [{"nucleus": "²H of atom 160", "is": "an H on metal", "neighbours_(and_how_many_O_each_metal_has)": "In at 1.80 Å (5 O), In at 1.96 Å (5 O); nearest O at 2.47 and 2.48 Å", "C_Q_MHz": {"r²SCAN": 0.077, "LAK": 0.079, "HSE06": 0.079}, "η": {"r²SCAN": 0.02, "LAK": 0.02, "HSE06": 0.03}}, {"nucleus": "¹⁷O of atom 127", "is": "the most changed O within 4 Å", "neighbours_(and_how_many_O_each_metal_has)": "Ga at 1.85 Å (4 O), Zn at 2.04 Å (3 O), In at 2.18 Å (5 O), Zn at 2.43 Å (5 O)", "from_the_defect_Å": 3.59, "in_the_perfect_film": "Ga at 1.90 Å (4 O), Zn at 1.96 Å (4 O), Zn at 2.02 Å (4 O), In at 2.42 Å (5 O)", "moved_from_there_Å": 0.49, "in_the_perfect_film_in_r²SCAN": {"C_Q_MHz": -1.76, "η": 0.53}, "C_Q_MHz": {"r²SCAN": 3.71, "LAK": 3.47, "HSE06": 3.92}, "η": {"r²SCAN": 0.8, "LAK": 0.81, "HSE06": 0.82}}, {"nucleus": "¹¹⁵In of atom 3", "is": "the nearest metal to an H on metal", "neighbours": "O at 2.03, 2.12, 2.27, 2.34 and 2.53 Å; H at 1.80 Å; nearest metal Ga at 3.08 Å", "from_the_defect_Å": 1.8, "in_the_perfect_film": "O at 2.05, 2.09, 2.15, 2.25, 2.40 and 2.48 Å; nearest metal Ga at 3.10 Å", "moved_from_there_Å": 0.14, "in_the_perfect_film_in_r²SCAN": {"C_Q_MHz": -308, "η": 0.21}, "C_Q_MHz": {"r²SCAN": -368, "LAK": -367, "HSE06": -388}, "η": {"r²SCAN": 0.29, "LAK": 0.29, "HSE06": 0.29}}, {"nucleus": "¹¹⁵In of atom 9", "is": "a metal with a share of the trapped electrons", "neighbours": "O at 2.03, 2.16 and 2.19 Å; nearest metal Zn at 2.69 Å", "from_the_defect_Å": 1.64, "in_the_perfect_film": "O at 1.99, 2.01, 2.10 and 2.10 Å; nearest metal Zn at 3.15 Å", "moved_from_there_Å": 0.43, "s_electrons_gained_in_r²SCAN": 0.1, "in_the_perfect_film_in_r²SCAN": {"C_Q_MHz": -296, "η": 0.55}, "C_Q_MHz": {"r²SCAN": -353, "LAK": -358, "HSE06": -383}, "η": {"r²SCAN": 0.55, "LAK": 0.54, "HSE06": 0.53}}], "other_atoms_within_4_Å": {"columns": "the atom (and its neighbours), its distance from the defect in Å, C_Q in MHz in the perfect film in r²SCAN, the same here in r²SCAN, LAK and HSE06, and η here in r²SCAN", "rows": ["Zn 42 (3 O, was 4 O) 1.73 18.8 -19.7 -19.7 -19.8 0.64", "Zn 45 (3 O, was 4 O) 1.77 -19.3 10.7 10.9 11.0 0.59", "In 0 (5 O and 1 H, was 5 O) 1.96 127 -118 -117 -125 0.15", "O 84 (In2Ga2) 2.47 1.93 3.00 2.87 3.11 0.07", "O 151 (InZn3, was In2Zn) 2.48 4.27 3.93 3.63 4.09 0.40", "O 157 (InGa2Zn) 2.57 -1.93 1.80 1.70 1.87 0.46", "Ga 36 (4 O) 2.67 15.2 14.9 15.0 15.7 0.58", "O 123 (In2Ga) 2.75 5.66 5.88 5.46 6.13 0.36", "O 102 (In2Zn2) 2.80 -1.71 -1.39 -1.31 -1.46 0.39", "O 153 (In2GaZn) 2.84 -3.16 -2.04 1.93 -2.17 1.00", "O 80 (InGaZn2) 2.85 1.65 1.70 1.64 1.78 0.64", "Zn 54 (5 O, was 4 O) 3.03 -18.6 13.1 13.3 13.1 0.16", "O 108 (In2Ga) 3.07 4.59 3.62 3.39 3.81 0.85", "Ga 39 (5 O) 3.12 -18.4 24.9 25.2 25.9 0.80", "O 105 (InGaZn2) 3.31 2.39 2.40 2.25 2.54 0.48", "O 145 (In2GaZn) 3.35 -2.19 2.32 2.19 2.49 0.71", "O 138 (In2Ga2) 3.39 2.36 1.70 1.55 1.78 0.72", "O 137 (In2Zn) 3.43 -5.20 -5.29 -4.99 -5.50 0.95", "O 100 (Ga2Zn) 3.43 3.98 3.97 3.78 4.06 0.78", "O 144 (Ga2Zn2) 3.43 1.66 1.88 1.94 1.86 0.08", "O 139 (InGaZn) 3.60 4.26 4.43 4.10 4.65 0.59", "O 154 (InZn2) 3.78 5.08 4.86 4.57 5.08 0.83", "Zn 69 (4 O) 3.96 20.8 19.0 19.2 19.5 0.54"]}, "run_times": ["r²SCAN ground state, with core levels and field gradients, in VASP, 2 runs (161 atoms): 666 to 686 s each on 16 vCPUs (AMD EPYC).", "LAK ground state, with core levels and field gradients, in VASP (161 atoms): 998 s on 16 vCPUs (AMD EPYC).", "HSE06 ground state, with core levels and field gradients, in VASP (161 atoms): 2,306 s on 16 vCPUs (Intel Xeon)."]}